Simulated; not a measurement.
{"formula": "RbAgPu2S4", "space_group": "Cmcm", "property": "refractive index and optical absorption", "method": {"name": "r²SCAN+rVV10 by independent particles, moved to HSE06's gap, without excitons, local fields, phonons or spin–orbit coupling", "program": "dft"}, "notes": ["The remaining notes are on the crystal's structure and ground state.", "A partly filled 5f shell has several states in r²SCAN, and a calculation can end in one that is up to 0.1 eV per atom above the lowest, with another gap and another ranking of the magnetic orders.", "r²SCAN puts the filled 5f levels of plutonium too high and the empty ones too low, so the real gap may be much wider than r²SCAN's.", "The ground state's two gaps alone don't show whether spin–orbit coupling has inverted the bands.", "r²SCAN+rVV10 can choose the wrong magnetic order, or give one to a crystal that really has none."], "caution": "Some of these results are doubtful; see the notes after them.", "values": {"refractive_index_at_589_nm": null, "onset_of_direct_absorption_at_1_per_μm_eV": null}, "structure": {"cell": {"a": 4.122, "b": 13.923, "c": 14.135}, "sites": [["Rb", "4c", 0, 0.1163, 0.25], ["Ag", "4c", 0, 0.8389, 0.25], ["Pu", "8f", 0, 0.37, 0.062], ["S", "4a", 0, 0, 0], ["S", "4c", 0, 0.4408, 0.25], ["S", "8f", 0, 0.2594, 0.6023]], "relaxed_in": "r²SCAN+rVV10", "starting_structure": "a calculated one from the Alexandria database"}, "ground_state": {"method": "r²SCAN+rVV10", "program": "dft", "energy_above_hull_meV_per_atom": 14, "magnetic_order": "ferromagnetic", "kind_of_order_is_decided_in_this_method": false}, "notes_on_the_results": {"notes": ["The unshifted direct gap is under 0.15 eV. The dipoles grow as one over that gap, and a shift doesn't shrink them, so the absorption near the edge can be far too high. So none of the figures in these notes is given as a value.", "Optical spectrum by independent particles, in the DFT code with r²SCAN+rVV10, without excitons, local fields, phonons or spin–orbit coupling. Every transition is moved up by 1.35 eV, which makes the least direct gap 1.49 eV, as in HSE06. The band gap in HSE06 is 1.12 eV, and without phonons nothing is absorbed between the two.", "The transition across r²SCAN+rVV10's least direct gap, at Γ, is weak: its Kane energy 2|p|²/m is 0.08 eV, as a mean over polarisations (0.00 along a, 0.25 along b and 0.00 along c). The first one at that point whose mean Kane energy is 1 eV or more lies 2.54 eV higher.", "Averaged over polarisations, absorption reaches 1 per μm (10⁴ cm⁻¹) at 1.49 eV, which is 0.38 eV above the band gap of 1.12 eV, and 10 per μm at 1.90 eV. At 589 nm (2.10 eV) it is 14 per μm.", "Some polarisation reaches 1 per μm at 1.49 eV, and at 1.78 eV all of them do, a spread of 0.29 eV. By axis, it is first reached at 1.78 eV along a, 1.49 eV along b and 1.54 eV along c.", "Up to 8 eV, the mean ε₂, smoothed by 0.1 eV, has peaks of 3.4 at 2.1 eV and 6.2 at 5.9 eV.", "With the ions held, the mean permittivity is 6.44 in the static limit, for a long-wave index of 2.54 and a birefringence of 0.086. At 589 nm the mean refractive index is 2.72 (3.20 along a, 2.36 along b and 2.54 along c), with a birefringence of 0.849. That photon's energy lies above the direct gap, so the index there is the real part of a complex one, and can change fast with the wavelength. The mean index doesn't rise from 656 nm to 486, where it is 3.12 and 2.57, so it has no Abbe number.", "Sunlight (AM1.5G) offers 43.9 mA/cm² above the band gap of 1.12 eV, of which a film 500 nm thick on a mirror, with no reflection at its front, absorbs 28.7 by direct transitions. With only the radiative loss of a perfect absorber with that gap, the film's efficiency would be 21.5%.", "The shift exceeds the gap that it corrects, so the strength of the absorption near the edge is uncertain. In a magnet one shift for all transitions is crude, and those within an ion's own shell, which colour many such crystals, are missing. With Pu, spin–orbit coupling could lower the edge by anything from almost nothing to about 1.2 eV, and no value from this spectrum is corrected for that. If p, d or f levels of Pu form a band edge, spin–orbit coupling mixes them, which can brighten a weak or forbidden transition, though not one that parity forbids, and can shrink the spread between polarisations. r²SCAN+rVV10 misplaces the f levels of Pu, so the transitions from or to them are unreliable.", "The remaining notes are on the crystal's structure and ground state.", "The ground state's moments on plutonium are the spins alone, without the orbital moments that spin–orbit coupling brings. The real moments on plutonium, and their order, may be quite different, or they may vanish.", "The magnetic order is undecided, since the lowest states are too close to rank with confidence.", "The gap depends on the order: in r²SCAN+rVV10 and on the same k-points, another state, with opposed spins and no net moment, has a gap that is 0.42 eV wider."], "on_the_method": {"known_error": "Our tests don't cover a spectrum that fails its checks."}}, "run_times": {"this_property": ["HSE06 single point with band energies, 2 runs (16 atoms, 24 k-points, bands at 5 k-points, spin-polarised): 8.4 to 12 min each on 16 vCPUs.", "PBEsol+U single point, 2 runs (16 atoms, 12 k-points, spin-polarised): 23 to 60 s each on 4 vCPUs (Intel Xeon).", "PBEsol+U search for the lowest filling of the orbitals (16 atoms, 12 k-points, spin-polarised, light settings): 2.6 min on 4 vCPUs (Intel Xeon).", "r²SCAN+rVV10 single point with independent-particle optics, 2 runs (16 atoms, 96 k-points, spin-polarised): 2.4 min (1 k-point for the optics, 69 empty bands) and 20 min (122 empty bands, k·p interpolation between the k-points) on 16 vCPUs (Intel Xeon).", "Together these used 12 vCPU-hours."]}}